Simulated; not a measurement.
{"formula": "Pd2Au", "space_group": "Immm", "property": "plasma frequency and Fermi velocity", "method": {"name": "r²SCAN", "program": "The DFT code and BoltzTraP2 26.3.1", "known_error": "In our tests on 28 metals, its plasma frequencies missed the measured ones by 13% in the median and were mostly too high, most of all in the magnets Fe and FeSn, at 1.7 and 2.6 times the measured."}, "notes": ["BoltzTraP2 interpolated the bands from 1734 irreducible k-points. The sums over the Fermi surface are at 300 K, without spin–orbit coupling. The plasma frequency is Drude's, unscreened. All electrons are taken to have one mean free path λ, which isn't calculated. Correlations that make electrons heavier are left out.", "These are the figures of the magnetic order that is given, and can change much with that order."], "caution": "The crystal's structure or ground state is in some doubt; see the notes after the results.", "structure": {"cell": {"a": 2.822, "b": 3.961, "c": 8.465}, "sites": [["Pd", "4i", 0, 0, 0.3321], ["Au", "2a", 0, 0, 0]], "relaxed_in": "r²SCAN", "starting_structure": "a calculated one from the Alexandria database"}, "values": {"plasma_frequency_eV": 6.03, "rms_fermi_velocity_1e5_m_per_s": 4.53, "resistivity_times_mean_free_path_1e-16_ohm_m2": 8.23, "lowest_plasma_frequency_eV": 5.78, "highest_plasma_frequency_eV": 6.18, "resistivity_times_mean_free_path_along_best_axis_1e-16_ohm_m2": 7.0, "resistivity_times_mean_free_path_along_worst_axis_1e-16_ohm_m2": 9.81, "spin_polarisation_of_current_percent": 5}, "ground_state": {"method": "r²SCAN", "program": "dft", "energy_above_hull_meV_per_atom": 13, "magnetic_order": "ferromagnetic", "kind_of_order_is_decided_in_this_method": false}, "notes_on_the_results": {"notes": ["The plasma frequency is 6.18 eV along a, 6.13 along b and 5.78 along c, with a root mean square of 6.03.", "The resistivity times λ is 7.00 × 10⁻¹⁶ Ω m² along a, 8.37 along b and 9.81 along c, with a harmonic mean of 8.23.", "The mean plasma frequency is 4.37 eV for the majority spin and 4.15 eV for the minority spin, which add in squares. In these sums the two spins have 0.20 and 0.87 states per eV and atom, with root-mean-square velocities of 7.51 and 3.47 × 10⁵ m/s. With one relaxation time, the current's spin polarisation is 5%, in favour of the majority spin.", "The remaining notes are on the crystal's structure and ground state.", "The magnetic order is undecided, since the lowest states are too close to rank with confidence. DFT often gives a metal weak moments that the real one lacks, so this one's may not be real.", "Spin–orbit coupling takes the ground state's largest spin moment from 0.21 to 0.11 μB."]}, "run_times": {"this_property": ["r²SCAN single point with band energies, 6 runs (3 atoms, 4,608 k-points, spin-polarised): from 13 s (bands at 249 k-points) to 25 s (bands at 867 k-points) on 16 vCPUs (AMD EPYC), summing to 95 s.", "BoltzTraP2, band interpolation and Boltzmann transport, 3 runs (3 atoms, 13 bands): from 43 s (645 irreducible k-points) to 68 s (1,734 irreducible k-points) on 4 vCPUs (AMD EPYC), summing to 2.6 min.", "Together these used 36 vCPU-minutes."]}}